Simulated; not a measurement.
{"formula": "ReClF3", "space_group": "P-1", "property": "spin–orbit splittings at the band edges", "method": {"name": "r²SCAN with spin–orbit coupling", "program": "dft", "known_error": "In our tests on 11 semiconductors with no atom heavier than tellurium, r²SCAN's split-off energies were typically 5% under the measured ones (in Carrier and Wei, arXiv:cond-mat/0403409), while its gaps are usually too narrow, and its spin splittings have had only one test against measurement (Sakano et al., arXiv:1205.3005)."}, "notes": ["The bands, and so the gap, were made self-consistent with spin–orbit coupling, with no atom moved.", "The crystal has an inversion, which with time reversal keeps every level twofold, so no band's spins are split.", "Coordinates of k are in the reciprocal axes of the conventional cell.", "The remaining notes are on the crystal's structure and ground state.", "The gap of a halide in r²SCAN+rVV10 is typically 25 to 35% too narrow, by our tests."], "caution": "The crystal's structure or ground state is in some doubt; see the notes after the results.", "structure": {"cell": {"a": 5.504, "b": 5.347, "c": 5.943, "alpha": 94.33, "beta": 103.42, "gamma": 89.03}, "sites": [["Re", "2i", 0.2031, 0.0485, 0.0707], ["Cl", "2i", 0.1767, 0.2616, 0.3961], ["F", "2i", 0.21, 0.3329, 0.9123], ["F", "2i", 0.3003, 0.7571, 0.2171], ["F", "2i", 0.3461, 0.8868, 0.8284]], "relaxed_in": "r²SCAN+rVV10", "starting_structure": "a guess, made by putting other elements into another crystal's structure, and relaxing or resizing it with learned potentials"}, "values": {"r²SCAN_gap_without_the_coupling_eV": 1.52, "r²SCAN_gap_with_the_coupling_eV": 1.42, "valence_top_at": "zone-boundary point k = (0.5, 0.5, −0.5)", "conduction_bottom_at": "near k = (0.26, 0.06, −0.03)", "valence_spin_splitting_meV": 0, "valence_spin_splitting_coefficient_α_eV_Å": 0, "conduction_spin_splitting_meV": 0, "conduction_spin_splitting_coefficient_α_eV_Å": 0}, "ground_state": {"method": "r²SCAN+rVV10", "program": "dft", "energy_above_hull_meV_per_atom": 1, "magnetic_order": "none"}, "notes_on_the_results": {"notes": ["Without the coupling, neither edge is a threefold level that lies clear of the other bands, so no split-off energy is given.", "The remaining notes are on the crystal's structure and ground state.", "The crystal's relaxation moved far from the starting structure."]}, "run_times": {"this_property": ["r²SCAN single point (10 atoms, 60 k-points): 14 s on 4 vCPUs (Intel Xeon).", "r²SCAN single point (10 atoms, 252 k-points): 9 s on 16 vCPUs (Intel Xeon).", "r²SCAN single point with band energies (10 atoms, 60 k-points, bands at 195 k-points): 7 s on 16 vCPUs (AMD EPYC).", "r²SCAN single point with band energies (10 atoms, 60 k-points, bands at 74 k-points): 37 s on 4 vCPUs (Intel Xeon).", "r²SCAN+SOC single point with band energies (10 atoms, 60 k-points, with a search for the band edges over many further k-points): 10 s on 16 vCPUs (AMD EPYC).", "Together these used 10 vCPU-minutes."]}}